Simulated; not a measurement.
{"formula": "CuAmSe2", "space_group": "P3m1", "property": "optical response and colour of a metal", "method": {"name": "r²SCAN", "program": "dft", "known_error": "In our tests on 21 metals, its reflectance near 633 nm missed the measured one by 4 percentage points in the median, but by 19 to 28 in copper, TiN and AuAl₂, and in an earlier test by 38 in VN."}, "notes": ["The spectrum is that of independent particles, without local fields or spin–orbit coupling. The free electrons' damping isn't calculated, but taken as 0.1 eV. The transitions between bands are smeared by 0.1 eV, and their lifetimes, which would smooth peaks and dips, are left out.", "A reflectance is a flat surface's at normal incidence, and the colour is that of its mirror reflection in daylight. They and ε are means over polarisations. The film is free-standing and has that mean ε, and the sunlight is AM1.5G. The sphere is far smaller than the wavelength, and a value for a range is a mean over photon energy. The dip is the lowest clear local minimum from 390 to 750 nm, and its place is only rough.", "r²SCAN puts the filled d bands of Cu too high, so any transitions from them begin too low, in a true metal by some tenths of an eV. These are the figures of the magnetic order that is given, and can change much with that order. The plasma energy and colour can be far off if the moments are false. Correlation, which makes the electrons of a narrow f band heavier, is left out, so the real plasma energies are probably lower. r²SCAN misplaces the f levels of Am, so the transitions from or to them are unreliable.", "The lowest plasmon is taken as the first energy at which ε₁ rises through zero with an ε₂ under 2, or under 5 if that zero is sharp. The strongest peak of energy loss can lie far higher. Over 8 eV ε₁ often grazes zero, so the plasmon can be many eV wide, and another zero could have counted. Its energy hasn't been tested against measurement.", "The remaining notes are on the crystal's structure and ground state.", "Nearly all the compounds of Am from which the hull is built are copies of like elements' compounds, so a missing competing phase is likelier than usual.", "A partly filled 5f shell has several states in r²SCAN, and a calculation can end in one that is up to 0.1 eV per atom above the lowest, with another gap and another ranking of the magnetic orders. In our tests against measurement, r²SCAN bound trivalent americium too weakly, by about 0.8 eV for each Am atom, and tetravalent by 0.4. So it can make americium divalent where it really isn't.", "The ground state's moments on americium are the spins alone, without the orbital moments that spin–orbit coupling brings. In trivalent americium, the usual kind, the orbital moment cancels the spin, so americium may really have no moment.", "r²SCAN puts the filled 5f levels of americium too high and the empty ones too low, which can close a gap, and then makes its magnetic order unreliable.", "r²SCAN can give a metal moments that are too large, or that the real one lacks, and can choose the wrong order."], "values": {"unscreened_plasma_energy_of_free_electrons_eV": 2.58, "least_unscreened_plasma_energy_over_polarisations_eV": 1.93, "polarisation_of_plasmon_and_onset": "across c", "lowest_plasmon_eV": 15.38, "interband_onset_eV": null, "reflectance_percent": {"450 nm": 23, "550 nm": 19, "633 nm": 21, "650 nm": 21}, "permittivity_at_633_nm": {"ε1": 4.3, "ε2": 3.8}, "dip_in_reflectance": {"wavelength_nm": 540, "reflectance_percent": 19}, "interband_ε2": {"0.5 eV": 8.4, "0.75 eV": 7.0, "1 eV": 3.6, "1.25 eV": 7.3, "1.5 eV": 4.8, "2 eV": 3.6, "3 eV": 4.4, "5 eV": 5.9}, "colour_CIELAB": {"L*": 51, "a*": 4, "b*": -6, "C*": 7}, "sunlight_absorbed_by_an_opaque_piece_percent": 72, "daylight_through_a_10_nm_film_percent": 70, "width_of_hyperbolic_range_eV": 0.0, "absorption_of_a_small_sphere_in_water_um2_per_um3": {"400 to 700 nm": 8.8, "700 to 1350 nm": 12}, "mean_interband_ε2_from_800_to_2500_nm": 6.1}, "structure": {"cell": {"a": 4.139, "c": 6.463}, "sites": [["Cu", "1a", 0, 0, 0], ["Am", "1b", "1/3", "2/3", 0.386], ["Se", "1a", 0, 0, 0.6297], ["Se", "1c", "2/3", "1/3", 0.1103]], "relaxed_in": "r²SCAN", "starting_structure": "a guess, made by putting other elements into another crystal's structure, with its cell estimated from like compounds, by learned potentials and a fit to DFT's volumes"}, "ground_state": {"method": "r²SCAN", "program": "dft", "energy_above_hull_meV_per_atom": 50, "magnetic_order": "ferromagnetic"}, "notes_on_the_results": {"notes": ["The free electrons' plasma energy is 2.58 eV (2.9 across c and 1.9 along c). The plasmon is given for light polarised across c, where the crystal conducts best. That polarisation's ε₁ first rises through zero at 1.06 eV, but with an ε₂ of 4.9 that is too damped to count as a plasmon. With such a loss a zero counts only if its width is under a fifth of its energy, and this one's width is 0.44 eV. The lowest zero that is sharp, or has little loss, is the plasmon at 15.38 eV.", "Up to 8 eV, the mean ε₂ of the transitions between bands has local peaks of 7.1 at 1.3 eV, 6.6 at 3.2 eV, 7.5 at 4.1 eV and 7.4 at 6.3 eV. For light polarised across c, the ε₂ of the transitions between bands is already over 1 at 0.3 eV, the lowest energy that is looked at, so no onset is given. A clear window, in which it stays under 1 just above the plasmon, is looked for only where the plasmon lies under 5 eV.", "At 633 nm, depending on the polarisation, it reflects 22% across c and 17% along c, a contrast of 5 points.", "Between 0.5 and 5 eV, a small sphere of it in water absorbs with its most prominent peak at 0.96 eV, where its cross-section for each volume is 14 μm² per μm³ and ε is −2.9 + 5.1i for the polarisation that absorbs most. By 5 eV that cross-section has risen further, to 38. The sphere's plasmon needs ε₁ near −3.5 and a small ε₂.", "From 0.69 eV to 1.06 eV, ε₁ is negative for one polarisation and positive for another, and that is the widest of several such stretches. But to count as hyperbolic it has to be larger in size than ε₂ in both, and no such range is 0.05 eV wide. Within that stretch it comes nearest at 0.88 eV, where ε is −5.5 + 6.4i across c and 3.4 + 3.8i along c.", "The remaining notes are on the crystal's structure and ground state.", "Another structure of this formula, one built by analogy with a form of CuNpSe₂, in space group P2_1/c, lies 39 meV per atom below the crystal."]}, "run_times": {"this_property": ["r²SCAN single point with independent-particle optics (4 atoms, 3,072 k-points, 40 empty bands, k·p interpolation between the k-points, spin-polarised): 11 min on 16 vCPUs (Intel Xeon)."]}}